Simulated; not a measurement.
{"formula": "Ca3MgO4", "space_group": "Cmmm", "property": "point defect", "of": {"defect": "Cl on O's site", "site": ["O", "4h", 0.2641, 0, 0.5]}, "method": {"name": "r²SCAN supercell at one k-point, searched from several starting structures in PBEsol, corrected for its size, and set against HSE06's band edges", "program": "VASP 6.6.1, with our DFT code for the band edges and the permittivity, and pydefect 0.10.1 for the correction"}, "notes": ["Charges from +1 to −1 were calculated, in a supercell of 72 atoms whose images lie 9.9 Å apart. There, at one mean-value k-point, away from Γ, VASP relaxed eleven defect structures with PBEsol, and then, with r²SCAN, the best at each charge that the defect held. A relaxation stops, often at its first step in the second functional, once it is predicted to gain under 4 meV more in the first or 8 meV in the second, and that gain is counted. One that runs out of steps may have up to 50 meV left. The size correction (after Kumagai and Oba) uses a static permittivity of 16.3 to 19.0 by axis. Of two sites it is on the one that is lowest at a charge of +1, by 0.36 eV in PBEsol. Its other charges were started only there, and on another site its levels may differ.", "The remaining notes are on the crystal's structure and ground state.", "The gap in r²SCAN is typically 20 to 30% too narrow, by our tests."], "caution": "Some of these results are doubtful; see the notes after them.", "values": {"host_band_gap_eV": 5.61, "stable_charges": [1, 0], "further_charges_may_be_stable": true, "transition_levels": [{"charges": "+1/0", "above_valence_band_eV": null, "below_conduction_band_eV": null}], "formation_energy_with_fermi_level_at_valence_band_top_eV": {"+1": -2.4, "0": null}, "formation_energy_with_fermi_level_in_mid_gap_eV": 0.4, "growth_for_these_energies": {"favours_the_defect": "most", "chemical_potentials_from_elements_at_0_K_eV": {"Cl": -3.9, "O": -5.95}, "in_equilibrium_with": ["the phases into which the crystal would decompose, in its place", "elemental Mg", "solid CaO from the Materials Project", "solid MgO from the Materials Project", "solid Ca₄OCl₆ from the Materials Project"]}, "unpaired_electrons": {"+1": 0, "0": 1}}, "structure": {"cell": {"a": 6.602, "b": 9.329, "c": 3.302}, "sites": [["Ca", "2a", 0, 0, 0], ["Ca", "4f", 0.25, 0.25, 0.5], ["Mg", "2b", 0.5, 0, 0], ["O", "4h", 0.2641, 0, 0.5], ["O", "4i", 0, 0.2577, 0]], "relaxed_in": "r²SCAN", "starting_structure": "a calculated one from the Alexandria database"}, "ground_state": {"method": "r²SCAN", "program": "our DFT code", "energy_above_hull_meV_per_atom": 85, "magnetic_order": "none"}, "notes_on_the_results": {"notes": ["Aligned by the mean electrostatic potential, HSE06's valence-band top lies 0.76 eV below r²SCAN's, and its conduction-band bottom 0.38 eV above r²SCAN's, whose gap is 4.47 eV with the supercell's settings. Unless it is said below, a deep level stays put while those edges move, so its depth changes by that edge's shift.", "It isn't known whether the defect can turn negative.", "At a charge of +1, it has 2 Mg at 2.48 Å and 4 Ca at 2.56 to 2.67 Å, where O had 2 Mg at 2.27 Å and 4 Ca at 2.33 to 2.40 Å. At a charge of 0 the defect has the localised electron. 24% of its orbital is on one Ca, with 37% in all on four more Ca nearby. The first Ca's 5 bonds to O, of 2.26 to 2.49 Å, lengthen by between 0.03 and 0.10 Å, and its bond to Cl, of 2.67 Å, hardly changes.", "These energies put the crystal 85 meV per atom above its competing phases of other formulas, so it is taken as level with them, which narrows the chemical potentials' range or fixes them.", "The following capture's numbers are only for information, and aren't settled, since the energy of one of its two charges isn't. At a charge of 0 the defect can capture a hole from the valence-band top, which frees 5.28 eV. The atoms then move, by 1.1 amu^½ Å in mass-weighted distance, and give 0.70 eV to phonons, so the emission peaks at 4.58 eV. Of that relaxation, 0.42 eV is the correction for the cell's size, mostly for the ions' polarisation beyond it. The motion and its forces are only those within the cell. By the forces that set off that motion, the phonons' mean energy is 54 meV, and so the Huang–Rhys factor is 13. That makes the band 0.46 eV wide at half its height in the cold, and 0.52 eV at 300 K. The two states' parabolas cross 7.5 eV up, which is the classical barrier to capture without light. Any error in HSE06's gap passes into these energies.", "At a charge of −1 the extra electrons spread widely from each of the search's usual starting structures that settled in PBEsol, whose conduction band lies too low. So four distorted starting structures were relaxed again at a k-point where that band lies 0.42 eV higher. None gave a settled structure with those electrons localised in the gap. A DX centre isn't ruled out.", "At a charge of 0 the electron is loosely trapped. In our tests such ones came out up to 1.1 eV deeper than in HSE06, so that charge's energy and levels aren't settled.", "These numbers aren't settled, and are only for information. With the Fermi level at the valence-band top, the formation energy came out at 2.88 eV at a charge of 0. A localised carrier's energy is from an orbital of the distorted cell without it, and moves with its band edge from r²SCAN to HSE06. Counted from the valence-band top, the runs put the level (+1/0) at 5.28 eV.", "Cl₂ and O₂ are taken as no richer than at 1000 K and 1 bar, and all else is at 0 K. With the Fermi level less than 2.40 eV above the valence-band top its energy is below zero, so it would form until it had pushed the Fermi level back. No growth is in equilibrium with so unstable a crystal. Its own atoms' chemical potentials are on average 0.08 eV higher than those that are used, and one element's may be many times that, which would shift the formation energies, but not the levels.", "Only the nearest neighbours are listed, so longer bonds may be left out. HSE06 often makes so wide a gap too narrow, by a few tenths of an eV or, in the widest, by over 2 eV, so levels may lie further from one edge or both than is given, and one just inside the true gap may be missed. The edges' error also passes into the formation energies of charged states, and of those with a shallow or localised carrier."], "on_the_method": {"known_error": "Twenty donors' levels were 0.15 eV from measured ones on average, but the seven deeper than 0.1 eV were 0.4 off and the worst 1.4; formation energies were 0.5 eV off for Schottky and Frenkel pairs, nearly all in halides, and a like calculation of neutral oxygen vacancies was 0.8 eV off."}}, "run_times": {"this_property": ["Our DFT code, r²SCAN single point (8 atoms, 96 k-points): 4 s on 4 vCPUs (AMD EPYC).", "Our DFT code, HSE06 single point with band energies (8 atoms, 54 k-points, bands at 1 k-point): 13 s on 16 vCPUs (AMD EPYC).", "Our DFT code, r²SCAN single point with band energies (8 atoms, 225 k-points, bands at 4 k-points): 6 s on 4 vCPUs (AMD EPYC).", "Our DFT code, r²SCAN DFPT Γ-point phonons, permittivity and Born charges with their ground state (8 atoms, 96 k-points, further k-points of its own for the field's response): 14 s on 16 vCPUs (AMD EPYC).", "pydefect, finite-size charge corrections, 13 runs: 2 to 4 s each on 4 vCPUs (AMD EPYC), summing to 33 s.", "Its runs, timed or not, include those on the perfect crystal, and any on an element, but not those behind its hull of competing phases."]}}